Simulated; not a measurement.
{"property": "capture of carriers at a defect's level", "host": "monoclinic HfO₂", "formula": "HfO2", "space_group": "P2_1/c", "defect": "Zr on a site of Hf next to a vacancy of O", "symbol": "Zr_Hf–v_O", "level": "(+2/+1)", "lies_on": "site 2 of O's 2 kinds (3 Hf at a mean 2.08 Å in the crystal)", "series": ["Capture at the levels of Zr_Hf–v_O in monoclinic HfO₂", "Capture at the (+2/+1) level of Zr_Hf in monoclinic HfO₂, alone and with a neighbouring defect", "Capture at the (+2/+1) level of v_O in monoclinic HfO₂, alone and with a neighbouring defect"], "method": "Every value is calculated by DFT, and not measured, in our plane-wave PAW DFT code. Each is under its method's name: the screened hybrid HSE06; DD-r²SCAN, which is r²SCAN with a share of 1/ε∞ = 0.22 of unscreened exact exchange; the middle-range hybrid HISS; or plain r²SCAN, whose gap is too narrow. The cell has 144 sites, on r²SCAN's lattice, with one mean-value k-point and smooth cutoffs centred on 510 eV (HSE06 and HISS) and 540 eV (DD-r²SCAN and r²SCAN). Each charge's start came from a search of many sites, shapes and spins in r²SCAN and HSE06, on an earlier build. HSE06 relaxed those starts. To find two states that a downhill path joins, one charge's structure is then given the other charge and relaxed. Each method relaxed both states at those spins, and followed each along the line through the minima, with closed shells kept unpolarised. Lower electronic states were searched for at both minima's structures, and not at the other points. The points take a looser SCF tolerance than the default, which moved a test's energy by under 0.2 meV. Where the carrier leaves its orbital on the defect, the difference of the two curves is extended as a straight line. Levels have Kumagai and Oba's correction (Phys. Rev. B 89, 195205), and count from that method's own band edges. The ions beyond the cell are added, as a second vibration that a point charge displaces, to the relaxation energies, Huang–Rhys factors, light, barriers and cross-sections. Cross-sections follow Alkauskas, Yan and Van de Walle (Phys. Rev. B 90, 075202), on each method's anharmonic curves. All take HSE06's electron–phonon coupling with the bands within 26 meV of the edge, uncorrected for the cell's charge, and a point charge's Sommerfeld factor at HSE06's harmonic mean mass. That analysis is by our own code. There is no spin–orbit coupling, dispersion term, vibrational entropy or narrowing of the gap by vibrations.", "lab_check": {"result": "This kind missed most of the marks that were set before it was compared with measurements. Only its levels passed. The figures are HSE06's, mostly for Si, Ge and GaN, and no gate oxide or silicon nitride was checked.", "levels": "Passed in HSE06 and DD-r²SCAN, and missed in the other two. 55 of 57 were found, and missed by 0.13 eV on average (10% of the gap), and by up to 0.67. DD-r²SCAN's missed by 0.13, HISS's by 0.18 and r²SCAN's by 0.28. Differences within a host missed by 0.14 eV, which is 90% of their mean size, though those over 0.2 eV had the right sign in 93% of pairs. The only three in oxides (Ga₂O₃ and ZnO) were all about 0.4 eV too shallow (34 to 71% of their depth). HSE06's gaps of GaN and AlN are 8% too narrow, and the other hybrids' 5 to 16% too wide. Oxides' gaps may be further off.", "relaxation_energies": "Missed. 20 were too large by 0.17 eV on average (53% of the measured mean), as an offset and not a factor, and the other hybrids' were larger still. In GaN about 0.07 eV of that comes from how the measured ones are defined. Changes within a host were good to 28%, and those over 0.1 eV had the right sign in 96% of pairs. Ten phonon energies were 37% too low, largely as they leave out the ions beyond the cell.", "light": "Missed. All 16 energies were too low, by 0.45 eV on average (17%; DD-r²SCAN's missed by 12% and HISS's by 11%) and by up to 1.3 in ZnO, though changes over 0.2 eV within a host all had the right sign. Ten widths in GaN were within 11% on average, but their order was unreliable.", "cross_sections": "Missed badly. 30 of 44 got a value. The 16 that release under three times their relaxation energy were off by a median factor of 10, and by up to 10⁵. The other 14 were off by a median factor of about 6,000, and by up to 10¹⁰ or more, nearly all too low, as were all 7 at attractive centres.", "barriers": "Missed. The cross-sections' own had a value for only 11, which missed by 0.02 eV on average, or as much as their size. Of the 16 classical barriers on the curves, 8 were under 0.1 eV, and the rest were 0.12 to 2.3 eV. So a high barrier or a small cross-section here doesn't show that the real capture is slow."}, "known_error": "A random sample, of 69 levels of 25 defects, was repeated in HSE06 in a cell about twice as large, at one k-point. In gaps over 2 eV the levels moved by 0.3% of the gap on average, the relaxation energies by 1.5% of their mean and the barriers by 5% of theirs. In narrower gaps those were 1.3%, 7% and 27%, the last mostly in a few cases. Cross-sections typically moved under twofold, but at worst by over 10⁵ (in Ge). By the later, fuller set of those repeats, about one in nine distances between the minima, and one in seven Huang–Rhys factors, moved by 10% or more. Searching 26 crossings in all coordinates changed their barriers by about 20% of their mean, and lowered 5 by over 0.1 eV. In a small cell, VASP's HSE06 repeated 172 sums of the two relaxation energies to 0.3% of their mean in the wider gaps, and to 0.5% in the narrower. In one more it ended in another electronic state, and was 55% higher. A barrier that rests on an extended curve is rough. Searching 61 defects again, with three times the random moves, found a lower state at 7 of their 183 stable charges (4%).", "definitions": "Q is the mass-weighted distance along the straight line from the higher charge's minimum (x = 0) to the lower's (x = 1). A charge's relaxation energy is its energy at the other's structure above its own minimum. Its phonon energy is from the cell's curvature along Q about that minimum, and its Huang–Rhys factor counts the phonons in its relaxation. A barrier on the curves is the least classical energy at which the two states meet, with the carrier at its band's edge. Tunnelling or a crossing off the line can make a real activation energy far lower, and a repulsive centre's field adds to it. Marcus's is (released − λ)²/4λ, for the mean relaxation energy λ, where the two are within twofold. A capture is inverted if it releases more than the final charge's relaxation energy. Light's energies are vertical ones, between the level and that band's edge. They're given where they lie in the gap and both charges keep the carrier on the defect, and don't show that it glows. A width is at half height, for a Gaussian. It takes one vibration along the line for all those in the cell, and so is narrower than they would give wherever soft and stiff ones both take part. A cross-section is for direct capture by many phonons alone, into one final structure, and is the coefficient over √(3kT/m), with the density-of-states mass. It leaves out capture through excited or hydrogen-like states, other vibrations, Auger capture and light, so a real one can be far larger. The carrier is taken to be in its band, though many oxides trap holes by themselves. A host's atom between the sites, with an empty site beside it, has sometimes just swung aside by about 1 Å, with its bonds whole. A small v is a vacancy.", "notes_with_values_in_HSE06_unless_they_name_another_method": ["In this host HSE06 traps a hole with no defect, about 0.11 eV from its band's edge. So a defect binds one only by as much as its level is deeper than that."], "band_gap_eV": {"HSE06": 5.72, "DD-r²SCAN": 6.58, "HISS": 6.58, "r²SCAN": 4.59}, "level_above_valence_band_eV": {"HSE06": 3.6, "DD-r²SCAN": 3.99, "HISS": 4.19, "r²SCAN": 2.78}, "distance_between_the_minima_u½Å": {"HSE06": 3.23, "DD-r²SCAN": 3.21, "HISS": 3.23, "r²SCAN": 3.18}, "longest_move_of_an_atom_Å": {"HSE06": 0.21, "DD-r²SCAN": 0.21, "HISS": 0.21, "r²SCAN": 0.2}, "part_of_each_relaxation_energy_from_ions_beyond_the_cell_eV": 0.28, "states": [{"charge": 2, "net_spin_μB": 0, "structure_in_HSE06": "One Zr lies on a 7-fold site of Hf, with 6 O at 2.03 to 2.21 Å. A 3-fold site of O is empty, 2.28 Å from the Zr.", "relaxation_energy_eV": {"HSE06": 1.22, "DD-r²SCAN": 1.25, "HISS": 1.3, "r²SCAN": 1.15}, "phonon_energy_meV": {"HSE06": 27, "DD-r²SCAN": 28, "HISS": 29, "r²SCAN": 27}, "Huang_Rhys_factor": {"HSE06": 37.0, "DD-r²SCAN": 38.0, "HISS": 39.0, "r²SCAN": 36.0}}, {"charge": 1, "net_spin_μB": 1, "structure_in_HSE06": "One Zr lies on a 7-fold site of Hf, with 6 O at 2.03 to 2.23 Å. A 3-fold site of O is empty, 2.14 Å from the Zr.", "relaxation_energy_eV": {"HSE06": 1.2, "DD-r²SCAN": 1.24, "HISS": 1.28, "r²SCAN": 1.12}, "phonon_energy_meV": {"HSE06": 28, "DD-r²SCAN": 29, "HISS": 29, "r²SCAN": 27}, "Huang_Rhys_factor": {"HSE06": 36.0, "DD-r²SCAN": 37.0, "HISS": 38.0, "r²SCAN": 34.0}}], "electron_capture": {"reaction": "Zr_Hf–v_O(+2) + e⁻ → Zr_Hf–v_O(+1)", "centre": "attractive", "energy_released_eV": {"HSE06": 2.12, "DD-r²SCAN": 2.59, "HISS": 2.38, "r²SCAN": 1.81}, "barrier_rests_on_an_extended_curve_in": "DD-r²SCAN and HISS", "Marcus's_barrier_eV": {"HSE06": 0.17, "DD-r²SCAN": 0.36, "HISS": 0.23, "r²SCAN": 0.1}, "emitted_light_eV": {"HSE06": 0.92, "DD-r²SCAN": 1.35, "HISS": 1.1, "r²SCAN": 0.68}, "its_width_at_0_K_eV": {"HSE06": 0.5, "DD-r²SCAN": 0.51, "HISS": 0.52, "r²SCAN": 0.49}, "absorbed_light_that_frees_the_carrier_eV": {"HSE06": 3.34, "DD-r²SCAN": 3.84, "HISS": 3.68, "r²SCAN": 2.95}, "doubts_on_the_cross_section": "An attractive centre often captures much faster through its hydrogen-like states.", "direct_multiphonon_cross_section_at_300_K_cm²": {"HSE06": 3.5e-17, "DD-r²SCAN": 2e-19, "HISS": 6.4e-18, "r²SCAN": 2.9e-16}, "its_range_among_the_hybrids_in_decades": 2.2, "in_HSE06": {"coupling_eV_per_u½Å": 0.0032, "coupling_taken_at": "Zr_Hf–v_O(+1)", "Sommerfeld_factor_at_300_K": 21.0, "coefficient_at_300_K_cm³_per_s": 3.2e-10, "cross_section_cm²": {"150 K": 2e-17, "450 K": 6.6e-17}, "its_activation_energy_near_300_K_eV": 0.04}}, "hole_capture": {"reaction": "Zr_Hf–v_O(+1) + h⁺ → Zr_Hf–v_O(+2)", "centre": "repulsive", "energy_released_eV": {"HSE06": 3.6, "DD-r²SCAN": 3.99, "HISS": 4.19, "r²SCAN": 2.78}, "Marcus's_barrier_eV": {"HSE06": 1.18, "DD-r²SCAN": 1.52, "HISS": 1.63, "r²SCAN": 0.59}, "emitted_light_eV": {"HSE06": 2.38, "DD-r²SCAN": 2.74, "HISS": 2.89, "r²SCAN": 1.63}, "its_width_at_0_K_eV": {"HSE06": 0.52, "DD-r²SCAN": 0.53, "HISS": 0.54, "r²SCAN": 0.5}, "absorbed_light_that_frees_the_carrier_eV": {"HSE06": 4.8, "DD-r²SCAN": 5.23, "HISS": 5.47, "r²SCAN": 3.9}, "direct_multiphonon_cross_section_at_300_K_cm²": {"HSE06": "under 1e-24", "DD-r²SCAN": "under 1e-24", "HISS": "under 1e-24", "r²SCAN": "under 1e-24"}, "in_HSE06": {"coupling_eV_per_u½Å": 0.006, "coupling_taken_at": "Zr_Hf–v_O(+2)", "Sommerfeld_factor_at_300_K": 0.0014}}, "agreement_between_methods": {"the_level_lies": {"in the gap's upper half": "HSE06, DD-r²SCAN, HISS and r²SCAN"}, "the_lower_barrier_on_the_curves_is": {"the electron's": "HSE06, DD-r²SCAN, HISS and r²SCAN"}, "the_electron's_capture_is": {"inverted": "HSE06, DD-r²SCAN, HISS and r²SCAN"}, "the_hole's_capture_is": {"inverted": "HSE06, DD-r²SCAN, HISS and r²SCAN"}, "range_of_λ_among_the_hybrids_as_percent_of_its_mean": 7}, "atoms_in_HSE06": {"orbital_that_takes_the_carrier": "By Löwdin's projections at x = 0.5 and one k-point, which can make like atoms differ, it has 36% on Zr1 (mostly d), 22% on Hf2 (mostly d) and 18% on Hf1 (mostly d), and 2% on the half of the atoms that is furthest from the defect.", "bonds_and_near_distances_that_change_most_Å_from_+2_to_+1": ["Hf1–Zr1 4.336 → 4.091", "Hf2–Hf1 3.788 → 3.583", "Hf2–Zr1 3.616 → 3.431", "Hf4–O6 2.409 → 2.238", "O12–Hf1 2.026 → 2.107", "O5–Zr1 2.117 → 2.195", "O1–Zr1 2.028 → 2.102", "Hf3–O4 2.161 → 2.088", "Hf2–O11 2.021 → 2.076"], "shortest_distances_between_a_vacancy's_neighbours_Å": ["Hf–Zr 3.62 → 3.43 (3.31 in the perfect crystal)", "Hf–Hf 3.79 → 3.58 (3.41 in the perfect crystal)", "Hf–Zr 4.34 → 4.09 (3.91 in the perfect crystal)"], "columns": "atom | place at x = 0, in Å from the defect's middle | move to x = 1, in Å | moments at x = 0 and 1, in μB | Bader charges likewise", "nearest_atoms": ["Zr1 | -0.97 0.59 -0.16 | 0.13 -0.06 0.03 | 0.00 0.30 | 2.68 2.43", "O2 | 0.45 1.85 -0.87 | 0.01 0.06 0.01 | 0.00 0.01 | -1.36 -1.36", "O3 | -1.43 -0.94 -1.51 | 0.01 -0.03 0.00 | 0.00 0.01 | -1.40 -1.41", "O5 | -1.94 1.57 -1.75 | 0.04 -0.03 0.00 | 0.00 0.01 | -1.39 -1.40", "O6 | 2.90 -1.02 0.95 | 0.19 -0.04 0.08 | 0.00 0.04 | -1.43 -1.45", "O7 | -1.82 -1.03 1.08 | -0.02 -0.02 0.01 | 0.00 0.01 | -1.41 -1.41", "Hf1 | 2.26 -2.27 -0.65 | -0.06 0.09 0.06 | 0.00 0.20 | 2.74 2.64", "Hf2 | 1.74 0.16 2.21 | -0.02 -0.05 -0.08 | 0.00 0.22 | 2.74 2.56", "O8 | 1.31 -1.27 -2.22 | 0.04 -0.08 -0.10 | 0.00 0.02 | -1.38 -1.38", "Hf3 | -1.18 2.65 2.50 | -0.01 -0.01 0.00 | 0.00 0.01 | 2.79 2.78", "O11 | 2.38 1.56 3.52 | -0.02 -0.02 -0.04 | 0.00 0.01 | -1.39 -1.40", "Hf4 | 3.92 -2.56 2.50 | 0.00 0.02 -0.01 | 0.00 0.01 | 2.77 2.77", "O12 | 3.23 -3.65 -1.77 | -0.03 0.03 0.02 | 0.00 0.01 | -1.39 -1.40"]}, "curves_in_HSE06": {"columns": "x | Q in u½Å | the cell's energy in eV above its own minimum, of Zr_Hf–v_O(+2) | of Zr_Hf–v_O(+1). Brackets mark a point that the curve leaves out, as one charge's electrons are changing their state there or before it, and a dash one that wasn't obtained.", "points": ["-1.65 | -5.32 | 2.604 | –", "-1.21 | -3.92 | 1.403 | –", "-0.80 | -2.57 | 0.602 | (2.493)", "-0.39 | -1.25 | 0.141 | 1.680", "0.00 | 0.00 | 0.000 | 0.914", "0.25 | 0.81 | 0.059 | 0.526", "0.50 | 1.61 | 0.234 | 0.238", "0.75 | 2.42 | 0.526 | 0.060", "1.00 | 3.23 | 0.935 | 0.000", "1.38 | 4.46 | 1.783 | 0.146", "1.77 | 5.71 | 2.921 | 0.608", "2.16 | 6.98 | 4.345 | 1.407", "2.56 | 8.28 | 6.105 | 2.607"]}, "host_crystal": {"primitive_cell_Å": ["5.1136 0.0000 -0.0068", "0.0000 5.1816 0.0000", "-0.8647 0.0000 5.2237"], "supercell_matrix": [[-1, 2, -1], [1, 2, 1], [2, -1, -1]], "nearest_image_Å": 12.4, "means_over_directions_in_r²SCAN": {"optical_permittivity": 4.55, "static_permittivity": 17.6, "mean_longitudinal_optical_phonon_meV": 83}, "masses_of_one_band_and_valley_in_HSE06": {"electron": {"density_of_states": 1.6, "harmonic_mean": 1.3}, "hole": {"density_of_states": 3.1, "harmonic_mean": 2.7}}}, "run_times": ["HSE06 relaxation and search for lower electronic states in our DFT code, 3 runs (143 atoms): 26 to 30 s each on one H200.", "HSE06 in our DFT code: both charges' relaxations, the points of both curves, and the searches for lower electronic states (143 atoms): 192 s on one H200.", "HSE06 relaxation of the perfect supercell, and band edges in the primitive cell, in our DFT code (144 atoms): 19 s on one H200.", "HSE06 electron–phonon couplings with the band edges in our DFT code (143 atoms): 138 s on one H200.", "DD-r²SCAN in our DFT code: both charges' relaxations, the points of both curves, and the searches for lower electronic states (143 atoms): 236 s on one H200.", "DD-r²SCAN relaxation of the perfect supercell, and band edges in the primitive cell, in our DFT code (144 atoms): 17 s on one H200.", "HISS in our DFT code: both charges' relaxations, the points of both curves, and the searches for lower electronic states (143 atoms): 246 s on one H200.", "HISS relaxation of the perfect supercell, and band edges in the primitive cell, in our DFT code (144 atoms): 49 s on one H200.", "r²SCAN in our DFT code: both charges' relaxations, the points of both curves, and the searches for lower electronic states (143 atoms): 1,251 s on 32 vCPUs (Intel Xeon).", "r²SCAN relaxation of the perfect supercell, and band edges in the primitive cell, in our DFT code (144 atoms): 20 s on 32 vCPUs (AMD EPYC)."]}